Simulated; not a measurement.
{"material": "amorphous As₇Sb₇Te₈₆", "nominal_atomic_percent": {"As": 7.0, "Sb": 7.0, "Te": 86.0}, "how_its_cells_were_made": "A learned potential (a NEP) cooled 6 melts of about 100 atoms (starting temperature 1200 K) at 0.7 to 2.1 K/ps, under 0.3 GPa, and another, PET-MAD, annealed them. VASP, in r²SCAN+rVV10 without spin, then relaxed each glass's atoms and volume at 0 K. The melts were cooled under a load, which was chosen to bring six trial glasses near their measured densities. So fast a quench leaves more disorder than a real glass has, and the composition may really crystallise or unmix.", "cell": "Number 2 of 6. One cell's values scatter about the glass's.", "atoms_in_the_cell": {"As": 7, "Sb": 7, "Te": 86}, "structure": {"method": "A learned potential's quench, last relaxed in r²SCAN+rVV10 by our DFT code.", "cubic_cell_side_angstrom": 15.325, "positions_angstrom": {"As": [[12.15, 6.15, 9.48], [7.45, 2.87, 0.44], [2.32, 7.94, 5.3], [7.5, 0.44, 15.11], [14.69, 13.11, 10.21], [1.11, 5.14, 7.24], [13.56, 11.96, 8.27]], "Sb": [[9.2, 9.94, 0.3], [0.2, 0.59, 1.77], [14.45, 9.92, 4.83], [4.06, 10.09, 14.08], [3.02, 13.43, 3.99], [10.03, 3.31, 7.23], [10.57, 6.22, 1.0]], "Te": [[13.89, 6.28, 0.48], [13.96, 15.25, 14.79], [14.88, 12.34, 14.86], [9.42, 3.8, 14.18], [1.82, 0.92, 12.78], [8.81, 6.38, 7.56], [7.36, 2.45, 7.82], [13.34, 12.09, 3.34], [3.3, 8.07, 9.39], [9.56, 9.72, 10.1], [1.52, 3.89, 14.42], [7.06, 9.87, 13.21], [12.8, 0.4, 3.89], [6.36, 14.58, 6.5], [11.18, 8.84, 2.3], [8.2, 13.01, 12.36], [9.84, 13.37, 3.4], [3.77, 12.95, 1.04], [0.22, 4.13, 9.66], [4.09, 7.08, 1.61], [2.6, 0.58, 0.22], [2.1, 13.48, 12.26], [1.14, 5.86, 4.06], [6.84, 9.29, 9.98], [1.18, 6.61, 13.4], [7.79, 1.55, 10.52], [5.43, 13.83, 9.09], [14.45, 3.49, 7.09], [13.18, 3.16, 3.94], [8.49, 13.79, 9.71], [11.82, 6.9, 7.01], [1.1, 9.82, 15.1], [13.97, 6.87, 3.43], [6.33, 15.15, 2.11], [4.69, 7.28, 4.35], [1.39, 1.7, 5.29], [11.48, 0.65, 0.53], [11.08, 3.71, 9.83], [4.72, 5.71, 8.25], [13.09, 5.49, 12.95], [5.43, 12.35, 5.15], [6.55, 8.82, 7.17], [9.75, 6.93, 10.31], [7.71, 6.68, 1.04], [13.09, 8.92, 14.9], [12.25, 11.91, 12.73], [5.36, 3.84, 14.43], [2.43, 10.47, 11.09], [4.27, 4.27, 10.61], [14.5, 3.14, 12.99], [13.77, 0.21, 9.98], [0.44, 11.39, 6.98], [10.91, 10.17, 6.11], [10.48, 1.41, 13.33], [3.65, 0.87, 3.72], [4.97, 10.38, 1.5], [11.25, 13.91, 10.88], [3.18, 3.59, 6.67], [10.36, 4.63, 3.54], [9.35, 12.45, 5.95], [5.46, 0.6, 13.47], [7.34, 7.11, 13.64], [10.75, 7.87, 13.71], [6.9, 4.09, 11.53], [13.02, 0.05, 6.79], [1.39, 1.27, 9.58], [1.7, 9.87, 3.62], [0.21, 9.54, 12.4], [1.88, 13.75, 9.41], [10.65, 12.29, 14.98], [14.81, 3.46, 1.55], [6.58, 3.16, 4.76], [0.47, 12.74, 2.16], [4.55, 1.03, 9.7], [10.32, 0.48, 7.21], [3.94, 7.24, 13.54], [7.99, 5.65, 4.64], [3.91, 4.29, 1.48], [9.26, 8.78, 4.4], [4.01, 10.03, 7.45], [14.54, 7.85, 7.75], [13.48, 9.61, 9.61], [5.41, 13.27, 12.54], [8.18, 0.95, 3.83], [0.99, 14.3, 6.29], [7.88, 11.86, 2.04]]}}, "density": {"method": "The volume that VASP's r²SCAN+rVV10 gave after the learned potential's quench.", "known_error": "It was about 4% under the measured density in 32 chalcogenide glasses and films.", "g_per_cm3": 5.7}, "thermal_conductivity": {"method": "Calculated by the harmonic theory of Allen and Feldman, in r²SCAN+rVV10 without spin, by our plane-wave PAW DFT code. That relaxed the cell's atoms again at its volume, to 0.003 eV/Å, and found its force constants by perturbation theory, at 300 eV and Γ. They were interpolated to 4×4×4 wavevectors. The long-ranged forces of the Born charges are left out in this cell, where the filled and empty levels at that k-point, which may be a defect's, lie within 0.5 eV, and the levels there are smeared by 0.05 eV. A mode's diffusivity sums its couplings to the others by the heat flux, and we gave that sum's delta function a Gaussian's standard deviation of 0.25 meV, which is four spacings of the lower half of the modes. The modes have Bose–Einstein statistics, and the structure is frozen at every temperature. Anharmonicity, the long free paths of sound waves, any electrons' heat and a film's interfaces are left out.", "known_error": "It usually reads low, and it failed its check on changes. For about 35 chalcogenide glasses and films at room temperature, it gave a median of about 0.75 of the measured value, and 0.6 to 1.15 for eight in ten. Most bulk selenides read about 0.7, as did Ge₂Sb₂Te₅, the best-measured film, while one laboratory's films and two Te-rich glasses mostly read high. It followed the changes among bulk Ge–Ga–Se glasses, but among like tellurides it did worse than assuming none. Other temperatures are unchecked, and many such glasses soften or crystallise below 600 K.", "cautions": ["Some of these results are doubtful; see the notes after them."], "at_300_k_w_per_m_k": 0.143, "along_x_y_and_z_at_300_k_w_per_m_k": [0.145, 0.154, 0.131], "by_temperature_w_per_m_k": {"100 K": 0.136, "150 K": 0.14, "200 K": 0.142, "250 K": 0.143, "300 K": 0.143, "400 K": 0.144, "500 K": 0.144, "600 K": 0.144}, "notes_on_the_results": {"cautions": ["In this cell, some interpolated modes away from Γ are imaginary, and are left out."]}}, "notes_on_the_results": {"remarks": ["2 of the 6 melts showed Bragg peaks at first, and ended amorphous only when cooled again, faster."]}, "run_times": ["r²SCAN+rVV10 relaxation, perturbation theory and Allen–Feldman sums in our DFT code (100 atoms): 3,326 s on 16 vCPUs (AMD EPYC)."]}